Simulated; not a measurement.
{"formula": "InGa6Al", "space_group": "Amm2", "property": "orbital make-up of the electronic states", "method": {"name": "r²SCAN, with Löwdin's projections of the states", "program": "our DFT code", "known_error": "In our tests on 61 crystals, our DFT code and VASP agreed within 0.05 eV on a centre and 1 point on a share nine times in ten, but another choice of orbitals often changes a share by 10 to 60% of itself, and typically moves a centre by 0.1 eV, or by 0.3 for an early metal's d and 0.7 for a metal's p."}, "notes": ["Our DFT code projects the states on free atoms' orbitals, made orthogonal by Löwdin's method, and our own script averages over energy, so counts and shares are approximate.", "A shell's centre is the mean energy of the middle 80% of its filled states, over all its element's atoms, and its marks are the means around their 10% and 90% points. Its count includes its share of the bonds, so a formally empty shell has one too.", "Energies are from the Fermi level, and states are counted down to −17 eV. A shell may have gaps between its marks, so its centre is a mean and needn't be a level. Weight in a distant band can pull a mark far out, and the centre too.", "Densities of states are of both spins, and are converged to about 5%, except beside narrow peaks and in dips. Those at the Fermi level are averaged over about 0.1 eV, so beside a steep edge they take in its tail.", "The rest of the states lies in shells that aren't named, such as most elements' outer s, or in no orbital, as between the atoms.", "These states are calculated without spin–orbit coupling, which would split In 5p."], "caution": "The crystal's structure or ground state is in some doubt; see the notes after the results.", "structure": {"cell": {"a": 3.71, "b": 9.54, "c": 8.597}, "sites": [["In", "2a", 0, 0, 0], ["Ga", "2a", 0, 0, 0.486], ["Ga", "2b", 0.5, 0, 0.2611], ["Ga", "4d", 0, 0.2305, 0.6632], ["Ga", "4e", 0.5, 0.251, 0.4057], ["Al", "2b", 0.5, 0, 0.7276]], "relaxed_in": "r²SCAN", "starting_structure": "a calculated one from the Alexandria database"}, "values": {"filled_shells": {"In 5s": {"electrons_per_atom": 1.1, "centre_eV": -4.87, "lower_mark_eV": -9.3, "upper_mark_eV": -1.1}, "In 5p": {"electrons_per_atom": 1.7, "centre_eV": -4.15, "lower_mark_eV": -9.1, "upper_mark_eV": -0.7}, "Ga 4s": {"electrons_per_atom": 1.2, "centre_eV": -5.4, "lower_mark_eV": -9.8, "upper_mark_eV": -1.2}, "Ga 4p": {"electrons_per_atom": 1.8, "centre_eV": -3.99, "lower_mark_eV": -9.0, "upper_mark_eV": -0.6}, "Al 3p": {"electrons_per_atom": 1.8, "centre_eV": -4.4, "lower_mark_eV": -9.3, "upper_mark_eV": -0.6}}, "states_at_the_fermi_level_per_eV_per_atom": 0.43, "mean_states_per_eV_per_atom_in_ranges_from_the_fermi_level": {"−1.5 to 0 eV": 0.4, "−0.3 to 0 eV": 0.41, "0 to 0.3 eV": 0.42, "0 to 1.5 eV": 0.39}, "shares_at_the_fermi_level_percent": {"Ga 4p": 57, "Ga 4s": 18, "Al 3p": 9, "In 5p": 8, "In 5s": 3, "the rest": 5}, "states_at_the_fermi_level_per_eV_per_atom_of_its_element": {"In 5s": 0.11, "In 5p": 0.27, "Ga 4s": 0.1, "Ga 4p": 0.33, "Al 3p": 0.3}}, "ground_state": {"method": "r²SCAN", "program": "our DFT code", "energy_above_hull_meV_per_atom": 139, "magnetic_order": "none"}, "notes_on_the_results": {"notes": ["Within 1.5 eV of the Fermi level the density of states, per eV and atom and averaged over about 0.1 eV, is highest (0.43) at the Fermi level. Within 1.5 eV of the Fermi level it is lowest (0.37) at +0.55 eV.", "The remaining notes are on the crystal's structure and ground state.", "The crystal's relaxation moved far from the starting structure."]}, "run_times": {"this_property": ["Our DFT code, r²SCAN single point with density of states (8 atoms, 360 k-points, 2,178-point k-mesh for the density of states): 32 s on 16 vCPUs (AMD EPYC)."]}}